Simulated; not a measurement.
{"step": "CH2CO* + O* → CHCO* + OH*", "face": "Ni(111)", "about": "Part of a network of reactions for the thermal atomic layer deposition of Ni on itself. The slab was cut from the crystal at rev-vdW-DF2's lattice (a = 3.497 Å), and is 6.1 Å thick, with its lowest 50% of atoms held. It's a magnet in rev-vdW-DF2, with up to 0.7 μB on an atom, and the learned potentials that proposed its structures take no spin. In rev-vdW-DF2's tests of this slab with Cl, CO and an adatom, a finer k-mesh than the energies' moved an energy of adsorption by up to 0.01 eV (0.8%), a wider cell (where the site was the same) by 0.007 eV (0.4%), and more held layers by 0.01 eV (0.6%), where the percentages are of those energies' mean size. r²SCAN+rVV10 makes the clean slab a stronger magnet than rev-vdW-DF2 does (0.81 μB an atom against 0.65), and can stand apart on it: counted from CH₄ and H₂, it puts a C atom 0.48 eV higher, against at most 0.13 on the pure metals without spin.", "method": "Plane-wave PAW DFT in our DFT code. rev-vdW-DF2 made the structures and vibrations, from starts that learned potentials proposed, and r²SCAN+rVV10, optB88-vdW and RPBE are single points on those structures. optB88-vdW is close kin to rev-vdW-DF2, so their agreement shows little, and RPBE has no dispersion, so it binds large fragments too weakly. A star marks what is adsorbed. Each fragment is alone in its cell on a clean face, where a film that grows is crowded and rough. Energies are electronic, with no zero-point energy unless they say so. The slab is Ni64, with its lowest 32 atoms held, in a cell of 0.85 nm² by 22.5 Å, with a dipole correction. Its k-mesh is 2×2 shifted for structures and 3×3 shifted for energies, which are extrapolated from a Gaussian smearing of 0.2 eV. Each energy had a search for lower electronic states. rev-vdW-DF2's also tested for a magnet, and the other methods have spin only where it found one. Wavenumbers are with the slab held still, so by the reduced mass the stretch of a bond to one of its atoms is too low, by up to about half where that atom is much the lighter. Reactants and products are each at their lowest found, and apart, from runs that aren't among those timed here. Atoms count as bonded within 1.22 times the sum of their covalent radii plus 0.1 Å, and hollows of different stacking aren't told apart.", "search": "The learned potential PET-MAD began 18 scans and 40 guesses with the bonds half made, and refined the lowest, which it also tried at 24 other places. Another learned potential climbed from 32 copies of the lowest tops. DFT tried 3 of the lowest paths, and a lower one may exist. Moves between sites and conformers are taken to be faster than the step. One calculator jumped between all these structures, which is the likely cause of any warning on its trajectory's energy.", "known_errors": ["Against 15 barriers of small molecules on Ru, Rh, Ir and NiAl, derived from measurements (three are those of functionals that match molecular beams, one of them RPBE), the mean absolute error was 0.41 eV (46% of the mean size) in rev-vdW-DF2, 0.50 (55%) in r²SCAN+rVV10, 0.35 (39%) in optB88-vdW and 0.16 (18%) in RPBE. On average rev-vdW-DF2 put the 7 from the gas 0.56 eV (77%) too low, the 5 splittings on the surface 0.29 eV (31%) too low and the 3 recombinations 0.28 eV (22%) too high. In rev-vdW-DF2, 29 differences between them of over 0.2 eV (0.87 on average) were 58% off, and 86% had the right sign. So rev-vdW-DF2 missed our pass mark (0.2 eV and 25%, with differences under 50% off and 85% right in sign). RPBE met it. Trends between faces are barely tested. No measured case had a halogen, a precursor or a large ligand, or was on Mo or a silicide.", "A random 162 steps were searched again on PET-MAD alone, about three times as hard and from another seed. In rev-vdW-DF2 its top was over 0.1 eV lower (about 14% of a typical barrier) in 24, and that much higher in 11. Only 10 of the lower ones were converged saddles that lead to the products, and those were at most 0.5 eV lower.", "As a test of the program alone, VASP made r²SCAN+rVV10 single points on the same structures for 1099 steps of smaller fragments without spin. Its barriers differed from our DFT code's by a mean 0.004 eV (0.6% of their mean size), and by at most 0.03."], "outcome": "The top is a saddle that was converged on DFT's forces, with a negative curvature along its mode. DFT relaxations from its two sides gave the structures before and after it. Those could stop at 0.05 eV/Å, so either may be a shelf and no true minimum.", "top_above_the_reactants_eV": {"rev-vdW-DF2": 1.04, "r²SCAN+rVV10": 0.98, "optB88-vdW": 1.1, "RPBE": 1.07, "range": "0.12 eV, 11% of their mean size (0.12 eV without RPBE)"}, "reaction_energy_eV": {"rev-vdW-DF2": -0.2, "r²SCAN+rVV10": -0.36, "optB88-vdW": -0.14, "RPBE": -0.17, "range": "0.22 eV, 101% of their mean size (0.22 eV without RPBE)", "signs": "agree"}, "rates": {"about": "By transition-state theory, at kT/h over the highest in free energy of the top and the two sides, with no tunnelling, diffusion or count of equivalent paths. Where two fragments meet, a constant is per site, and is to be multiplied by both coverages. The adsorbate's atoms vibrate harmonically on a rigid slab, with imaginary modes and those under 50 cm⁻¹ raised to that, which understates the entropy of what is loosely bound.", "°C": [200, 300, 400], "forward": {"rev-vdW-DF2_zero_point_change_to_the_top_eV": -0.15, "rev-vdW-DF2_prefactor_over_the_top_at_300_°C_per_s": "8.5e+12", "log10_rate_constant_per_s": {"rev-vdW-DF2": [3.4, 5.1, 6.3], "r²SCAN+rVV10": [4.0, 5.7, 6.8], "optB88-vdW": [2.7, 4.5, 5.8], "RPBE": [3.0, 4.8, 6.1], "range": [1.3, 1.2, 1.0], "range_without_RPBE": [1.3, 1.2, 1.0]}}, "backward": {"rev-vdW-DF2_zero_point_change_to_the_top_eV": -0.13, "rev-vdW-DF2_prefactor_over_the_top_at_300_°C_per_s": "4.4e+12", "log10_rate_constant_per_s": {"rev-vdW-DF2": [0.7, 2.8, 4.3], "r²SCAN+rVV10": [-0.3, 2.0, 3.6], "optB88-vdW": [0.7, 2.8, 4.2], "RPBE": [0.7, 2.8, 4.3], "range": [1.0, 0.8, 0.7], "range_without_RPBE": [1.0, 0.8, 0.7]}}}, "in_rev-vdW-DF2": {"apart": {"CH2CO*": "C to 2 Ni; C to 3 Ni; O to 1 Ni", "O*": "O to 3 Ni", "CHCO*": "C to 3 Ni (×2); O to 1 Ni", "OH*": "O to 3 Ni"}, "along_the_path": {"before": {"eV_against_the_top_on_the_structures_mesh": -0.97, "parting_C1–H3_Å": 1.09, "forming_H3–O6_Å": 2.47, "bonded": "C to 1 Ni; C to 3 Ni; O to 1 Ni; O to 3 Ni"}, "top": {"eV_against_the_top_on_the_structures_mesh": 0.0, "parting_C1–H3_Å": 1.45, "forming_H3–O6_Å": 1.25, "bonded": "C to 2 Ni; H to 1 Ni; C to 3 Ni; O to 1 Ni; O to 3 Ni"}, "after": {"eV_against_the_top_on_the_structures_mesh": -1.11, "parting_C1–H3_Å": 4.0, "forming_H3–O6_Å": 0.97, "bonded": "C to 3 Ni (×2); O to 1 Ni; O to 3 Ni"}}, "at_the_top": {"bonds_to_the_slab_Å": {"C1–Ni(s)": [2.05, 2.07], "H3–Ni(s)": [1.82], "C4–Ni(s)": [1.94, 2.04, 2.25], "O5–Ni(s)": [2.05], "O6–Ni(s)": [1.86, 1.91, 2.07]}, "own_bonds_Å": {"C1–H2": 1.1, "C1–C4": 1.42, "C4–O5": 1.26, "H3–O6": 1.25}, "bader_charge_e": -1.31, "bader_charges_e": {"C1": -0.37, "H2": 0.08, "H3": 0.41, "C4": 0.53, "O5": -1.02, "O6": -0.95}, "work_function_eV": {"clean": 5.33, "with_it": 5.36}, "d_band_centre_of_the_bonded_atoms_when_clean_eV": -1.46, "moment_of_the_cell_μB": {"clean": 41.45, "with_it": 40.69}, "largest_move_of_a_slab_atom_Å": 0.15, "wavenumbers_cm-1": "1556i 150 156 232 251 335 360 373 410 484 583 690 953 970 1091 1327 1471 2985", "structure_Å": "C1 0.00 0.00 1.68; H2 -0.66 -0.21 2.53; H3 1.02 -1.03 1.73; C4 0.51 1.31 1.49; O5 0.53 2.43 2.08; O6 1.82 -1.90 1.32; Ni(s) -0.86 0.92 0.04; Ni(s) 0.34 -1.21 0.05; Ni(s) 1.70 0.98 0.00; Ni(s) 0.46 3.10 0.14; Ni(s) 1.67 -3.36 0.11; Ni(s) 2.98 -1.18 0.05"}}, "run_times": ["a search for a fragment's poses with the learned potential PET-MAD (69 atoms): 278 s on 16 vCPUs (AMD EPYC).", "a search for a step's saddles with the learned potential PET-MAD (70 atoms): 1,190 s on 16 vCPUs (AMD EPYC).", "rev-vdW-DF2 search for a saddle and its ends in our DFT code, with the learned potential PET-MAD choosing the steps (70 atoms): 2,129 s on 16 vCPUs (Intel Xeon).", "rev-vdW-DF2 relaxation of a slab in our DFT code (64 atoms): 78 s on 16 vCPUs (AMD EPYC).", "rev-vdW-DF2 single point on a slab in our DFT code, with a search for lower electronic states, 3 runs (64 to 70 atoms): 145 to 324 s each on 16 vCPUs (AMD EPYC, Intel Xeon).", "r²SCAN+rVV10 single point on a slab in our DFT code, with a search for lower electronic states, 2 runs (64 to 70 atoms): 550 to 714 s each on 16 vCPUs (Intel Xeon).", "optB88-vdW single point on a slab in our DFT code, with a search for lower electronic states, 2 runs (64 to 70 atoms): 140 to 158 s each on 16 vCPUs (AMD EPYC).", "RPBE single point on a slab in our DFT code, with a search for lower electronic states, 2 runs (64 to 70 atoms): 114 to 316 s each on 16 vCPUs (AMD EPYC, Intel Xeon).", "searches for saddles and their ends with a learned potential, and not DFT (70 atoms): 21 s on one shared H100.", "rev-vdW-DF2 force constants of an adsorbate by finite differences in our DFT code (70 atoms): 884 s on 16 vCPUs (Intel Xeon)."]}